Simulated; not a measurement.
{"formula": "Cs4PaU3O12", "space_group": "Im-3m", "property": "effective masses", "method": {"name": "r²SCAN+U without spin–orbit coupling or phonons, as the bare bands' conductivity masses, averaged over each edge's carriers at 300 K", "program": "The DFT code and BoltzTraP2 26.3.1"}, "notes": ["The distance to the next band is the least at one k-point, among the states within 0.1 eV of the edge.", "The moments are held in their order, which a real crystal may have lost at 300 K. Another order, even of nearly the same energy, can halve or double a heavy mass.", "Values are capped at 50 mₑ. A heavier mass is only rough, and the interpolation's noise can make it far too light.", "The calculated cell is nearly 8 copies of a smaller one. That folds the bands, so the next band can be the same one, brought from another wavevector.", "These masses can depend strongly on the U, and with the same U two codes differed by a quarter in one of our tests. Real carriers in such a crystal may hop as small polarons, which are left out.", "In reality an actinide's 5f bands are much changed by spin–orbit coupling and by correlation, which are left out, so the figures for any edge that is made of them are only a rough guide.", "The remaining notes are on the crystal's structure and ground state.", "Few compounds of Pa have been made, so a missing competing phase is likelier than usual.", "The ground state's moments on uranium are the spins alone, without the orbital moments that spin–orbit coupling brings. The real moments on uranium, and their order, may be quite different, or they may vanish.", "In our tests on UO₂, CeO₂ and CeF₃, the gap in r²SCAN+U was about 1 to 3 eV too narrow (against the measured gaps in Chen and Kaltsoyannis, J. Phys. Chem. C 126, 11426, 2022; Lukens et al., Chemical Science, 2023; and Itoh et al., Journal of Luminescence, 2009).", "With spin–orbit coupling a gap in r²SCAN+U is usually too narrow, so it needn't be nearer the real one than the gap without.", "r²SCAN+U can choose the wrong magnetic order, or give one to a crystal that really has none."], "caution": "Some of these results are doubtful; see the notes after them.", "values": {"electron_mass_mₑ": 2.3, "electron_density_of_states_mass_mₑ": 4.6, "effective_density_of_conduction_states_at_300_K_per_cm3": 2.5e+20, "distance_to_the_next_conduction_band_of_its_spin_eV": 0.0, "hole_mass_mₑ": "over 50", "hole_density_of_states_mass_mₑ": 41, "effective_density_of_valence_states_at_300_K_per_cm3": 6.6e+21, "distance_to_the_next_valence_band_of_its_spin_eV": 0.0}, "structure": {"cell": {"a": 8.8}, "sites": [["Cs", "8c", 0.25, 0.25, 0.25], ["Pa", "2a", 0, 0, 0], ["U", "6b", 0, 0.5, 0.5], ["O", "12d", 0.25, 0, 0.5], ["O", "12e", 0.2513, 0, 0]], "relaxed_in": "r²SCAN+U (U = 1 eV on uranium)", "starting_structure": "a calculated one from the Alexandria database"}, "ground_state": {"method": "r²SCAN+U", "program": "dft", "energy_above_hull_meV_per_atom": 1, "magnetic_order": "antiferromagnetic"}, "notes_on_the_results": {"notes": ["Three bands of one spin meet at the conduction bottom, to within 5 meV.", "Holes: 920 mₑ in all directions. Their density-of-states mass, with all bands and valleys, is 41.2 mₑ. At the edge's own wavevector, the next band of its spin lies 0.01 eV lower. Among the states within 0.1 eV of the edge, that vertical distance falls to zero.", "The remaining notes are on the crystal's structure and ground state.", "The ground state's band edges weren't searched for again with spin–orbit coupling, so its gap with that may be too wide."], "on_the_method": {"known_error": "We have no test on magnets or on bands as narrow as its holes', whose masses depend strongly on the functional and the U, and whose real carriers often hop as small polarons."}}, "run_times": {"this_property": ["r²SCAN+U single point with band energies, 7 runs (40 atoms, 54 k-points, spin-polarised): from 71 s (bands at 10 k-points) to 8.8 min (bands at 160 k-points) on 16 vCPUs, summing to 32 min.", "BoltzTraP2, band interpolation and Boltzmann transport (40 atoms, 50 bands, 62 irreducible k-points): 7 s on 4 vCPUs (AMD EPYC).", "Together these used 8.5 vCPU-hours."]}}